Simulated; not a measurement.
{"formula": "La6SbP2S3", "space_group": "C2/m", "property": "plasma frequency and Fermi velocity", "method": {"name": "r²SCAN+rVV10", "program": "The DFT code and BoltzTraP2 26.3.1", "known_error": "In our tests on 28 metals, its plasma frequencies missed the measured ones by 13% in the median and were mostly too high, most of all in the magnets Fe and FeSn, at 1.7 and 2.6 times the measured."}, "notes": ["BoltzTraP2 interpolated the bands from 4057 irreducible k-points. The sums over the Fermi surface are at 300 K, without spin–orbit coupling. The plasma frequency is Drude's, unscreened. All electrons are taken to have one mean free path λ, which isn't calculated. Correlations that make electrons heavier are left out."], "values": {"plasma_frequency_eV": 3.44, "rms_fermi_velocity_1e5_m_per_s": 5.8, "resistivity_times_mean_free_path_1e-16_ohm_m2": 25.3, "lowest_plasma_frequency_eV": 3.11, "highest_plasma_frequency_eV": 3.81, "resistivity_times_mean_free_path_along_best_axis_1e-16_ohm_m2": 21.6, "resistivity_times_mean_free_path_along_worst_axis_1e-16_ohm_m2": 29.4}, "structure": {"cell": {"a": 18.583, "b": 4.276, "c": 8.554, "beta": 102.68}, "sites": [["La", "4i", 0.1686, 0, 0.58], ["La", "4i", 0.1725, 0, 0.0929], ["La", "4i", 0.4975, 0, 0.7333], ["Sb", "2a", 0, 0, 0], ["P", "4i", 0.3321, 0, 0.6649], ["S", "2c", 0, 0, 0.5], ["S", "4i", 0.335, 0, 0.1674]], "relaxed_in": "r²SCAN+rVV10", "starting_structure": "a calculated one from the Alexandria database"}, "ground_state": {"method": "r²SCAN+rVV10", "program": "dft", "energy_above_hull_meV_per_atom": 37, "magnetic_order": "none"}, "notes_on_the_results": {"notes": ["The plasma frequency is 3.81 eV at 12° from a, 3.37 along b and 3.11 at 12° from the normal to the ab plane, with a root mean square of 3.44. On their own k-mesh, these sums have 0.37 states per eV and atom at the Fermi level.", "The resistivity times λ is 21.6 × 10⁻¹⁶ Ω m² at 12° from a, 26.1 along b and 29.4 at 12° from the normal to the ab plane, with a harmonic mean of 25.3."]}, "run_times": {"this_property": ["r²SCAN+rVV10 single point with band energies, 11 runs (12 atoms, 162 k-points): from 18 s (bands at 69 k-points) to 1.7 min (bands at 1,352 k-points) on 16 vCPUs, summing to 8.8 min.", "BoltzTraP2, band interpolation and Boltzmann transport, 4 runs (12 atoms, 5 bands): from 2 s (69 irreducible k-points) to 7 s (1,217 irreducible k-points) on 4 vCPUs (AMD EPYC), summing to 15 s.", "BoltzTraP2, band interpolation and Boltzmann transport (12 atoms, 5 bands, 4,057 irreducible k-points): 56 s on 32 vCPUs (AMD EPYC).", "Together these used 2.9 vCPU-hours."]}}